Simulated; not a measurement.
{"formula": "Nd5Mg41", "space_group": "I4/m", "property": "orbital make-up of the electronic states", "method": {"name": "r²SCAN, with Löwdin's projections of the states", "program": "our DFT code", "known_error": "In our tests on 61 crystals, our DFT code and VASP agreed within 0.05 eV on a centre and 1 point on a share nine times in ten, but another choice of orbitals often changes a share by 10 to 60% of itself, and typically moves a centre by 0.1 eV, or by 0.3 for an early metal's d and 0.7 for a metal's p."}, "notes": ["Our DFT code projects the states on free atoms' orbitals, made orthogonal by Löwdin's method, and our own script averages over energy, so counts and shares are approximate.", "A shell's centre is the mean energy of the middle 80% of its filled states, over all its element's atoms, and its marks are the means around their 10% and 90% points. Its count includes its share of the bonds, so a formally empty shell has one too.", "Energies are from the Fermi level, and states are counted down to −17 eV. A shell may have gaps between its marks, so its centre is a mean and needn't be a level. Weight in a distant band can pull a mark far out, and the centre too.", "Densities of states are of both spins, and are converged to about 5%, except beside narrow peaks and in dips. Those at the Fermi level are averaged over about 0.1 eV, so beside a steep edge they take in its tail.", "The d shell of Nd is wide enough to take in part of the neighbours' states, so its weight in the filled states and at the Fermi level can be too high.", "The remaining notes are on the crystal's structure and ground state.", "Nd is calculated as trivalent, with its 4f electrons held in the core, so their moment and levels are left out. Its PAW file is pslibrary's, regenerated with an added f projector that was set by agreement with VASP."], "caution": "Some of these results are doubtful; see the notes after them.", "structure": {"cell": {"a": 14.676, "c": 10.352}, "sites": [["Nd", "2a", 0, 0, 0], ["Nd", "8h", 0.236, 0.4289, 0], ["Mg", "2b", 0, 0, 0.5], ["Mg", "8f", 0.25, 0.25, 0.25], ["Mg", "8h", 0.0107, 0.5969, 0], ["Mg", "8h", 0.1218, 0.2209, 0], ["Mg", "8h", 0.2162, 0.6599, 0], ["Mg", "16i", 0.0612, 0.7727, 0.1468], ["Mg", "16i", 0.0764, 0.136, 0.3095], ["Mg", "16i", 0.0764, 0.3671, 0.2577]], "relaxed_in": "r²SCAN", "starting_structure": "a calculated one from the Materials Project"}, "values": {"filled_shells": {"Nd 5d": {"electrons_per_atom": 3.1, "centre_eV": -1.18, "lower_mark_eV": -3.2, "upper_mark_eV": -0.2}}, "states_at_the_fermi_level_per_eV_per_atom": 0.32, "mean_states_per_eV_per_atom_in_ranges_from_the_fermi_level": {"−1.5 to 0 eV": 0.51, "−0.3 to 0 eV": 0.38, "0 to 0.3 eV": 0.41, "0 to 1.5 eV": 0.46}, "shares_at_the_fermi_level_percent": {"Nd 5d": 36, "the rest": 64}, "states_at_the_fermi_level_per_eV_per_atom_of_its_element": {"Nd 5d": 1.03}}, "ground_state": {"method": "r²SCAN", "program": "our DFT code", "energy_above_hull_meV_per_atom": 0, "magnetic_order_without_4f_moments": "none"}, "notes_on_the_results": {"notes": ["Within 1.5 eV of the Fermi level the density of states, per eV and atom and averaged over about 0.1 eV, is highest (0.66) at −0.65 eV. It stays above half of that from −2.58 to −0.03 eV, which reaches beyond those 1.5 eV. Within 1.5 eV of the Fermi level it is lowest (0.32) at the Fermi level.", "The rest of the states lies in shells that aren't named, such as most elements' outer s, or in no orbital, as between the atoms. At the Fermi level it is so large that the named shells are a poor description. Most metals' empty p shells aren't projected on, so their neighbours' counts and shares take in part of that weight."]}, "run_times": {"this_property": ["Our DFT code, r²SCAN single point with density of states (46 atoms, 5×5×5 k-mesh, 8×8×8 k-mesh for the density of states): 3.0 min on 16 vCPUs (AMD EPYC)."]}}